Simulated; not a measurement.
{"material": "amorphous Ge₂₃Sn₁₄Te₃₂Se₃₁", "family": "infrared chalcogenide glasses", "design": {"base": "Te", "second": "Se", "second_percent": 31, "third": "Sn", "third_percent": 14, "fourth": "Ge", "fourth_percent": 23}, "nominal_atomic_percent": {"Ge": 23.0, "Se": 31.0, "Sn": 14.0, "Te": 32.0}, "method": "One cell of this glass, which learned potentials quenched from the melt and DFT then relaxed. One cell's values scatter about the glass's. The melts were cooled under a load, which was chosen to bring six trial glasses near their measured densities. So fast a quench leaves more disorder than a real glass has, and the composition may really crystallise or unmix. VASP then calculated the cells in r²SCAN+rVV10 at one k-point, without spin. A cell counts as relaxed if no force is over 0.15 eV/Å. A learned potential proposes how the ions follow a strain or a field, and directions in which it slides are pinned. That can leave one cell's modulus a fifth too high. The moduli are Voigt's averages, an upper bound. Neighbours are counted within 0.4 Å of the sum of their covalent radii but not across four-membered rings, and their means are over the atoms. The mean bond length averages each kind of bond's median. The formation energy is from the elements' crystals and molecules, whose runs had their own cutoff and k-meshes, with no correction. The electrons' responses are plain r²SCAN's. The spectrum is of independent electrons on a finer mesh, with the empty bands raised by HSE06's shift. Tauc's line is fitted where α is 100,000 to 400,000 per cm. The index is at 1550 nm, from that spectrum alone. The index leaves out the defects' absorption, below the Tauc gap or under 0.25 eV in r²SCAN. A nearly gapless cell's index can be a fifth from the others'.", "check_against_measurements": {"summary": "Against measurements on chalcogenide films and glasses, this method's mean error, and its root-mean-square error in a change, were: density 3% low and 4% (32 cases, and 1 with no value); Young's modulus 14% low and 20% (32 cases); index 7% high and 11% (18 cases); dielectric constant κ 4% high and 24% (8 cases, and 2 with no value); Tauc gap 22% low and 29% (27 cases). Over amorphous materials of all sorts, they were 1% high and 2% for 50 bond lengths, and 1% high and 13% for 53 coordination numbers. Between like materials the Tauc gap did no better than predicting no change. There were too few cases to judge dielectric constant κ. No formation energy or thermal conductivity was compared.", "properties": {"density": {"bar": "met", "least_change_taken_as_resolved": "10%"}, "Young's modulus": {"bar": "missed, with an error in a change of 20%, against a bar of 13% and 44% for predicting no change", "least_change_taken_as_resolved": "22%"}, "refractive index": {"bar": "missed, with an error in a change of 11%, against a bar of 3.5% and 22% for predicting no change", "least_change_taken_as_resolved": "13%"}, "mean bond length": {"bar": "missed, with an error in a change of 2.7% among films, against a bar of 2% and 22% for predicting no change", "least_change_taken_as_resolved": "4%"}, "mean coordination number": {"bar": "missed, with an error in a change of 13% (15% among films), against a bar of 10% and 69% for predicting no change", "least_change_taken_as_resolved": "17%"}}, "failed": {"Tauc gap, between like materials": "an error in a change of 29%, against a bar of 9% and 24% for predicting no change"}}, "atoms_in_the_cell": {"Ge": 23, "Se": 31, "Sn": 14, "Te": 32}, "density_g_per_cm3": 5.318, "youngs_modulus_gpa": 21.156, "mean_coordination": 2.72, "mean_bond_length_angstrom": 2.648, "formation_energy_ev_per_atom": -0.126, "static_dielectric_constant": 26.633, "refractive_index": 3.924, "tauc_gap_ev": 0.733, "bulk_modulus_gpa": 18.614, "shear_modulus_gpa": 8.071, "electronic_dielectric_constant": 12.543, "hse06_gap_between_levels_at_gamma_ev": 0.699, "failures": [], "structure_from_the_learned_potential": {"cubic_cell_side_angstrom": 14.388, "positions_angstrom": {"Ge": [[3.155, 4.849, 2.664], [1.854, 9.511, 6.227], [1.872, 4.321, 10.909], [9.937, 10.978, 5.72], [7.347, 8.9, 7.423], [1.989, 0.54, 11.37], [11.311, 10.868, 11.28], [1.4, 3.453, 4.651], [8.028, 14.351, 1.048], [13.434, 9.39, 8.211], [4.571, 13.031, 10.353], [13.8, 12.433, 6.519], [0.233, 0.597, 0.749], [11.175, 1.344, 1.737], [11.023, 4.484, 4.414], [7.686, 11.864, 3.475], [4.144, 11.759, 4.148], [7.064, 1.496, 8.905], [8.517, 5.724, 13.774], [10.442, 7.19, 6.643], [8.966, 6.057, 9.929], [11.62, 8.237, 13.409], [13.037, 2.89, 11.247]], "Se": [[7.192, 4.576, 12.169], [10.682, 3.044, 6.216], [9.855, 9.929, 12.949], [13.993, 5.088, 11.027], [9.888, 10.406, 3.475], [9.874, 0.054, 13.928], [2.455, 11.783, 2.495], [11.1, 6.107, 8.589], [7.616, 12.03, 0.955], [8.222, 8.61, 9.64], [8.04, 0.835, 11.036], [0.792, 5.474, 6.017], [2.439, 12.11, 9.948], [6.465, 8.416, 12.979], [10.346, 6.23, 12.322], [9.83, 11.901, 9.726], [5.057, 13.484, 12.61], [10.879, 3.121, 10.279], [12.621, 3.575, 2.942], [6.337, 11.616, 9.674], [13.698, 11.786, 8.776], [5.028, 8.638, 7.738], [8.867, 4.856, 3.388], [10.808, 9.465, 7.332], [8.28, 0.222, 7.327], [12.526, 8.922, 10.547], [7.701, 11.166, 6.58], [2.043, 3.274, 8.793], [6.283, 1.514, 0.586], [14.147, 1.883, 5.722], [11.988, 6.597, 4.973]], "Sn": [[10.71, 14.35, 8.723], [3.275, 5.426, 7.17], [11.026, 11.996, 0.547], [5.506, 9.064, 10.342], [4.414, 6.866, 13.445], [12.115, 4.915, 0.608], [7.87, 12.48, 11.837], [9.366, 2.797, 12.431], [5.446, 1.82, 12.323], [8.077, 2.658, 5.686], [4.004, 14.068, 1.436], [4.563, 10.906, 0.784], [0.488, 8.469, 12.323], [13.908, 3.769, 7.771]], "Te": [[9.202, 3.716, 1.032], [5.138, 3.224, 3.709], [3.293, 11.689, 6.613], [1.529, 13.4, 13.595], [13.727, 10.282, 0.047], [9.11, 0.476, 3.354], [12.998, 13.77, 2.369], [13.811, 7.918, 2.038], [10.965, 7.683, 1.599], [11.362, 13.301, 5.897], [12.885, 2.24, 13.816], [4.543, 0.852, 9.031], [2.497, 8.365, 4.013], [4.992, 4.723, 0.621], [1.676, 8.276, 8.463], [2.725, 8.61, 0.328], [5.785, 9.857, 3.374], [13.984, 0.825, 10.074], [3.536, 6.341, 10.833], [7.78, 7.697, 0.899], [3.684, 2.67, 5.97], [4.477, 6.468, 4.421], [2.084, 1.8, 2.108], [1.395, 14.133, 6.124], [0.535, 5.842, 0.586], [7.093, 3.975, 8.296], [8.01, 7.008, 5.767], [14.004, 10.28, 5.093], [12.95, 12.445, 12.545], [2.753, 10.402, 11.932], [2.309, 2.805, 12.928], [5.364, 14.005, 4.085]]}}, "structure_relaxed_by_dft": {"cubic_cell_side_angstrom": 14.55, "positions_angstrom": {"Ge": [[3.329, 4.888, 2.645], [1.774, 9.515, 6.115], [1.801, 4.447, 11.04], [10.081, 11.055, 5.836], [7.457, 9.046, 7.535], [2.039, 0.516, 11.565], [11.508, 11.093, 11.489], [1.424, 3.045, 4.837], [8.226, 14.469, 0.987], [13.559, 9.503, 8.251], [4.582, 13.1, 10.539], [13.874, 12.517, 6.531], [0.039, 0.715, 0.836], [11.382, 1.409, 1.901], [10.983, 4.647, 4.415], [7.908, 11.948, 3.592], [4.353, 11.957, 4.121], [7.105, 1.442, 9.067], [8.633, 5.688, 13.819], [10.598, 7.264, 6.811], [9.039, 6.183, 10.048], [11.855, 8.246, 13.506], [13.213, 2.776, 11.355]], "Se": [[7.297, 4.518, 12.24], [10.701, 3.298, 6.293], [10.055, 10.016, 13.087], [14.031, 5.061, 11.131], [10.014, 10.391, 3.609], [9.906, 14.387, 13.863], [2.815, 12.125, 2.297], [11.26, 6.289, 8.818], [7.766, 12.146, 1.071], [8.261, 8.777, 9.795], [7.959, 0.818, 11.247], [0.892, 5.271, 5.605], [2.441, 12.217, 10.082], [6.462, 8.45, 13.177], [10.446, 6.279, 12.372], [9.992, 12.218, 10.028], [5.077, 13.576, 12.818], [11.011, 2.877, 10.404], [12.557, 3.569, 2.984], [6.37, 11.729, 9.844], [13.808, 11.917, 8.797], [5.125, 8.811, 7.715], [8.885, 5.111, 3.298], [10.907, 9.57, 7.496], [8.518, 0.307, 7.513], [12.791, 9.21, 10.693], [7.834, 11.292, 6.697], [2.113, 3.524, 8.859], [6.464, 1.442, 0.522], [14.28, 1.802, 5.946], [12.084, 6.692, 5.052]], "Sn": [[11.047, 14.547, 8.898], [3.299, 5.581, 7.052], [11.074, 11.992, 0.534], [5.536, 9.137, 10.357], [4.382, 6.9, 13.588], [12.307, 4.9, 0.524], [7.942, 12.546, 12.102], [9.487, 2.675, 12.602], [5.503, 1.76, 12.487], [8.125, 2.642, 5.906], [3.962, 0.19, 1.742], [4.814, 10.878, 0.704], [0.459, 8.65, 12.508], [14.148, 3.962, 7.778]], "Te": [[9.263, 3.797, 1.038], [5.411, 3.465, 3.811], [3.249, 11.736, 6.546], [1.582, 13.764, 13.947], [13.875, 10.439, 0.068], [9.231, 0.605, 3.318], [13.106, 13.954, 2.53], [13.96, 7.927, 2.146], [11.193, 7.731, 1.545], [11.446, 13.437, 5.935], [12.738, 2.072, 13.871], [4.602, 0.726, 9.113], [2.49, 8.613, 3.811], [5.031, 4.707, 0.551], [1.728, 8.187, 8.323], [2.729, 8.73, 0.278], [5.976, 9.979, 3.453], [14.267, 0.804, 10.074], [3.516, 6.426, 10.964], [7.815, 7.691, 0.721], [3.848, 2.685, 5.964], [4.471, 6.694, 4.292], [1.612, 2.404, 2.229], [1.442, 14.068, 6.172], [0.575, 5.82, 0.772], [7.025, 3.921, 8.449], [8.134, 7.04, 6.026], [14.044, 10.362, 5.097], [13.158, 12.609, 12.815], [2.699, 10.615, 12.221], [2.179, 2.832, 13.018], [5.55, 14.222, 4.197]]}}, "run_times": ["melt and quench on a learned NEP in LAMMPS, and an anneal on PET-MAD-S 1.6, 6 runs (100 atoms): 1,200 to 1,234 s each on 4 vCPUs (AMD EPYC).", "r²SCAN+rVV10 relaxation in VASP, 6 runs (100 atoms): 455 to 1,556 s each on 16 vCPUs (AMD EPYC, Intel Xeon).", "r²SCAN response to a field in VASP, 4 runs (100 atoms): 1,786 to 3,167 s each on 16 vCPUs (AMD EPYC, Intel Xeon).", "r²SCAN+rVV10 force constants in VASP, 4 runs (100 atoms): 485 to 756 s each on 16 vCPUs (AMD EPYC, Intel Xeon).", "r²SCAN+rVV10 elastic constants in VASP, 6 runs (100 atoms): 854 to 1,891 s each on 16 vCPUs (AMD EPYC, Intel Xeon).", "HSE06 levels in VASP, 4 runs (100 atoms): 171 to 296 s each on 16 vCPUs (AMD EPYC, Intel Xeon).", "r²SCAN optical spectrum in VASP, 4 runs (100 atoms): 497 to 714 s each on 16 vCPUs (AMD EPYC, Intel Xeon)."]}